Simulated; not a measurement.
{"formula": "Yb3Ni7B2", "space_group": "P6_3/mmc", "property": "Bader charges", "method": {"name": "r²SCAN, with Bader's analysis of the density", "program": "our DFT code", "known_error": "In our tests on over 100 crystals, our DFT code's and VASP's mean charges of an element differed by 0.01 e in the median, and by about 0.3 e at most, in perchlorates, where our DFT code's match a calculation with all the electrons."}, "notes": ["Sites are numbered by element in the order of the structure's list, and are given only where an element's atoms differ by 0.05 e or more.", "A Bader charge is not an oxidation state: in a salt it's usually smaller, and in an alloy it also counts how the atoms share the space.", "Our own script averages the atoms' charges, and gives any maximum of the density on a bond between two like atoms of a non-metal or metalloid to those atoms.", "Electrons between the atoms, as in an electride, count as an atom's unless the density has a maximum there.", "The values leave out spin–orbit coupling.", "The remaining notes are on the crystal's structure and ground state.", "r²SCAN binds trivalent Yb too weakly, by about 0.6 eV for each Yb atom beyond its usual error, and divalent YbCl₂ by 0.4, in our tests against measurement. It also puts Yb's filled 4f levels too high, which narrows the gap of a compound of divalent Yb or closes it."], "caution": "The crystal's structure or ground state is in some doubt; see the notes after the results.", "values": {"mean_charges_e": {"Yb": 1.3, "Ni": -0.47, "B": -0.32}, "charges_of_unlike_sites_e": {"Yb1": 1.4, "Yb2": 1.25, "Ni1": -0.66, "Ni2": -0.43}, "mean_basin_volumes_Å3": {"Yb": 14.5, "Ni": 13.6, "B": 7.9}}, "structure": {"cell": {"a": 5.025, "c": 14.104}, "sites": [["Yb", "2c", "1/3", "2/3", 0.25], ["Yb", "4f", "1/3", "2/3", 0.0332], ["Ni", "2a", 0, 0, 0], ["Ni", "12k", 0.1651, 0.3302, 0.6504], ["B", "2b", 0, 0, 0.25], ["B", "2d", "1/3", "2/3", 0.75]], "relaxed_in": "r²SCAN", "starting_structure": "a calculated one from the Materials Project"}, "ground_state": {"method": "r²SCAN", "program": "our DFT code", "energy_above_hull_meV_per_atom": 0, "magnetic_order": "antiferromagnetic"}, "notes_on_the_results": {"notes": ["The remaining notes are on the crystal's structure and ground state.", "DFT often gives a metal weak moments that the real one lacks, so this one's may not be real.", "Spin–orbit coupling takes the ground state's density of states at the Fermi level from 1.20 to 2.18 per eV per atom. So large a change may come from a sharp peak, and is then unreliable.", "Spin–orbit coupling takes the ground state's largest spin moment from 0.30 to 0.19 μB."]}, "run_times": {"this_property": ["Our DFT code, r²SCAN single point with Bader charges, with its SCF unconverged (48 atoms, 200 k-points, spin-polarised): 19 min on 16 vCPUs (AMD EPYC).", "Our DFT code, r²SCAN single point with Bader charges (48 atoms, 200 k-points, spin-polarised): 2.4 h on 32 vCPUs (Intel Xeon).", "Together these used 83 vCPU-hours."]}}